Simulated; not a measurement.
{"formula": "SrIrPd2Ga4", "space_group": "R-3m", "property": "Mössbauer parameters", "of": {"nucleus": "193Ir"}, "method": {"name": "r²SCAN", "program": "dft", "known_error": "In our tests its isomer shifts missed 7 measured ones by 0.12 mm/s on average, of a range of 2.5, but none was in an alloy."}, "notes": ["The parameters are for atoms at rest. They are calculated with harder PAW data than usual. Velocities are for the γ ray of 73 keV.", "The isomer shift is against Ir metal, from the density at the nucleus by a straight line that is fitted to the measured shifts of 7 sites. So few sites make the known error itself unsure, and five of them are complex ions, which we calculated in salts of our own choice. We have compared this nucleus's splitting with measurement in only one oxide, where they agreed.", "Spin–orbit coupling is left out, which can move the gradients at and beside Ir. In our tests it moved some heavy elements' by next to nothing, and Bi's in Bi₂Se₃ by over half."], "caution": "Some of these results are doubtful; see the notes after them.", "structure": {"cell": {"a": 4.25, "c": 28.352}, "sites": [["Sr", "3a", 0, 0, 0], ["Ir", "3b", 0, 0, 0.5], ["Pd", "6c", 0, 0, 0.2304], ["Ga", "6c", 0, 0, 0.1355], ["Ga", "6c", 0, 0, 0.4072]], "relaxed_in": "r²SCAN", "starting_structure": "a calculated one from the Alexandria database"}, "values": {"sites": {"Ir": {"isomer_shift_mm_per_s": -0.61, "quadrupole_splitting_mm_per_s": null}}}, "ground_state": {"method": "r²SCAN", "program": "dft", "energy_above_hull_meV_per_atom": 100, "magnetic_order": "none"}, "notes_on_the_results": {"notes": ["At Ir the quadrupole splitting comes out as 0.41 mm/s in size. That isn't given as a value, since a coarser mesh of k-points changes it by 0.18 mm/s."]}, "run_times": {"this_property": ["r²SCAN single point with electric field gradients (8 atoms, 3,267 k-points, 800 eV cutoff): 70 s on 16 vCPUs (AMD EPYC).", "r²SCAN single point with electric field gradients (8 atoms, 1,350 k-points, 800 eV cutoff): 1.7 min on 4 vCPUs (AMD EPYC).", "Together these used 25 vCPU-minutes."]}}